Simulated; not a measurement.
{"formula": "LiSrC3O3N3", "space_group": "C2/c", "property": "orbital make-up of the electronic states", "method": {"name": "r²SCAN, with Löwdin's projections of the states", "program": "our DFT code", "known_error": "In our tests on 61 crystals, our DFT code and VASP agreed within 0.05 eV on a centre and 1 point on a share nine times in ten, but another choice of orbitals often changes a share by 10 to 60% of itself, and typically moves a centre by 0.1 eV, or by 0.3 for an early metal's d and 0.7 for a metal's p."}, "notes": ["Our DFT code projects the states on free atoms' orbitals, made orthogonal by Löwdin's method, and our own script averages over energy, so counts and shares are approximate.", "A shell's centre is the mean energy of the middle 80% of its filled states, over all its element's atoms, and its marks are the means around their 10% and 90% points. Its count includes its share of the bonds, so a formally empty shell has one too.", "What a shell has below the lowest energy that is counted, as in the 2s bands of N, O and F, is left out, so its count can be short.", "Energies are from the valence-band top, and states are counted down to −12 eV. A shell may have gaps between its marks, so its centre is a mean and needn't be a level. Weight in a distant band can pull a mark far out, and the centre too.", "The shares of the highest filled and the lowest empty state are means over any states that are degenerate with them. Those within 0.3 eV can differ, since a flatter band nearby can outweigh that state.", "The rest of the states lies in shells that aren't named, such as most elements' outer s, or in no orbital, as between the atoms. Most metals' empty p shells aren't projected on, so their neighbours' counts and shares take in part of that weight.", "The empty d shell of Sr is projected on for the shares, and not for the counts.", "The d shell of Sr is wide enough to take in part of the neighbours' states, so its weight in the filled states can be too high.", "The remaining notes are on the crystal's structure and ground state.", "The gap in r²SCAN is typically 20 to 30% too narrow, by our tests."], "values": {"filled_shells": {"C 2p": {"electrons_per_atom": 1.7, "centre_eV": -6.01, "lower_mark_eV": -9.6, "upper_mark_eV": -3.0}, "O 2p": {"electrons_per_atom": 4.9, "centre_eV": -2.79, "lower_mark_eV": -6.3, "upper_mark_eV": -0.5}, "N 2p": {"electrons_per_atom": 3.9, "centre_eV": -3.09, "lower_mark_eV": -9.6, "upper_mark_eV": -0.3}}, "shares_within_0.3_eV_of_the_valence_band_top_percent": {"N 2p": 62, "O 2p": 31, "C 2p": 3, "Sr 4d": 1, "the rest": 2}, "shares_within_0.3_eV_of_the_conduction_band_bottom_percent": {"C 2p": 53, "N 2p": 18, "O 2p": 14, "Sr 4d": 9, "the rest": 5}, "shares_of_the_highest_filled_state_percent": {"N 2p": 60, "O 2p": 34, "C 2p": 3, "Sr 4d": 1, "the rest": 2}, "shares_of_the_lowest_empty_state_percent": {"C 2p": 51, "N 2p": 18, "O 2p": 13, "Sr 4d": 12, "the rest": 6}}, "structure": {"cell": {"a": 11.679, "b": 6.806, "c": 12.407, "beta": 102.87}, "sites": [["Li", "8f", 0.1471, 0.132, 0.0729], ["Sr", "8f", 0.1691, 0.1026, 0.3439], ["C", "8f", 0.0203, 0.2126, 0.6273], ["C", "8f", 0.0786, 0.4669, 0.1518], ["C", "8f", 0.1162, 0.4617, 0.9148], ["O", "8f", 0.042, 0.0277, 0.6392], ["O", "8f", 0.164, 0.3435, 0.1784], ["O", "8f", 0.2221, 0.4758, 0.4471], ["N", "8f", 0.0324, 0.4012, 0.381], ["N", "8f", 0.093, 0.2659, 0.915], ["N", "8f", 0.1082, 0.3414, 0.6582]], "relaxed_in": "r²SCAN", "starting_structure": "a measured one from the Crystallography Open Database"}, "ground_state": {"method": "r²SCAN", "program": "our DFT code", "energy_above_hull_meV_per_atom": 0, "magnetic_order": "none"}, "run_times": {"this_property": ["Our DFT code, r²SCAN single point with density of states, 2 runs (44 atoms, 75 k-points, 500-point k-mesh for the density of states): 1.8 to 2.1 min each on 16 vCPUs (AMD EPYC).", "Of these, the runs added for the analysis of the shells (methods run: r²SCAN) used 29 vCPU-minutes.", "Of these, the runs added for the analysis of the band edges (methods run: r²SCAN) used 34 vCPU-minutes.", "A calculation may also rest on runs that weren't added for it."]}}